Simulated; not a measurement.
{"step": "Al(N(CH3)2)F2* → Al(N(CH3)2)F* + F*", "face": "Al₃Ta(110)", "about": "Part of a network of reactions for the thermal atomic layer deposition of Al3Ta on itself. The slab was cut from the crystal at rev-vdW-DF2's lattice (a = 3.846, c = 8.550 Å), and is 8.1 Å thick, with its lowest 57% of atoms held and Al outermost. In rev-vdW-DF2 it had the lowest surface energy of 23 endings of 9 low-index faces that aren't polar, each in its smallest cell, at chemical potentials midway between those of the film's equilibria with its two neighbouring solids. In rev-vdW-DF2's tests of this slab with Cl, CO and an adatom, a finer k-mesh than the energies' moved an energy of adsorption by up to 0.01 eV (0.7%), a wider cell (where the site was the same) by 0.01 eV (0.6%), and more held layers by 0.04 eV (2.3%), where the percentages are of those energies' mean size.", "method": "Plane-wave PAW DFT in our DFT code. rev-vdW-DF2 made the structures and vibrations, from starts that learned potentials proposed, and r²SCAN+rVV10, optB88-vdW and RPBE are single points on those structures. optB88-vdW is close kin to rev-vdW-DF2, so their agreement shows little, and RPBE has no dispersion, so it binds large fragments too weakly. A star marks what is adsorbed. Each fragment is alone in its cell on a clean face, where a film that grows is crowded and rough. Energies are electronic, with no zero-point energy unless they say so. The slab is Al66Ta18, with its lowest 48 atoms held, in a cell of 1.40 nm² by 25 Å, with a dipole correction. Its k-mesh is 2×2 shifted for structures and 3×3 for energies, which are extrapolated from a Gaussian smearing of 0.2 eV. Each energy had a search for lower electronic states. rev-vdW-DF2's also tested for a magnet, and the other methods have spin only where it found one. Wavenumbers are with the slab held still, so by the reduced mass the stretch of a bond to one of its atoms is too low, by up to about half where that atom is much the lighter. Reactants and products are each at their lowest found, and apart, from runs that aren't among those timed here. Free molecules and solids were relaxed in rev-vdW-DF2 too, in cells and meshes of their own, and each method has one cutoff for them and the slab. Atoms count as bonded within 1.22 times the sum of their covalent radii plus 0.1 Å, and hollows of different stacking aren't told apart.", "search": "The learned potential PET-MAD began 18 scans and 40 guesses with the bonds half made, and refined the lowest, which it also tried at 24 other places. Another learned potential climbed from 32 copies of the lowest tops. DFT tried 2 of the lowest paths, and a lower one may exist. Moves between sites and conformers are taken to be faster than the step. One calculator jumped between all these structures, which is the likely cause of any warning on its trajectory's energy.", "known_errors": ["Against 15 barriers of small molecules on Ru, Rh, Ir and NiAl, derived from measurements (three are those of functionals that match molecular beams, one of them RPBE), the mean absolute error was 0.41 eV (46% of the mean size) in rev-vdW-DF2, 0.50 (55%) in r²SCAN+rVV10, 0.35 (39%) in optB88-vdW and 0.16 (18%) in RPBE. On average rev-vdW-DF2 put the 7 from the gas 0.56 eV (77%) too low, the 5 splittings on the surface 0.29 eV (31%) too low and the 3 recombinations 0.28 eV (22%) too high. In rev-vdW-DF2, 29 differences between them of over 0.2 eV (0.87 on average) were 58% off, and 86% had the right sign. So rev-vdW-DF2 missed our pass mark (0.2 eV and 25%, with differences under 50% off and 85% right in sign). RPBE met it. Trends between faces are barely tested. No measured case had a halogen, a precursor or a large ligand, or was on Mo or a silicide.", "In all 26 whole reactions that were checked against tabulated enthalpies (of metal halides, carbonyls and RuO₄), all four methods put the way from the gaseous precursor to the film too far uphill, by a mean 1.6 to 1.9 eV a molecule (47% to 57% of the mean size). Their spread doesn't show this error, and how it's shared among the steps is unknown.", "A random 162 steps were searched again on PET-MAD alone, about three times as hard and from another seed. In rev-vdW-DF2 its top was over 0.1 eV lower (about 14% of a typical barrier) in 24, and that much higher in 11. Only 10 of the lower ones were converged saddles that lead to the products, and those were at most 0.5 eV lower.", "As a test of the program alone, VASP made r²SCAN+rVV10 single points on the same structures for 1099 steps of smaller fragments without spin. Its barriers differed from our DFT code's by a mean 0.004 eV (0.6% of their mean size), and by at most 0.03."], "outcome": "The top is a saddle that was converged on DFT's forces, with a negative curvature along its mode. DFT relaxations from its two sides gave the structures before and after it. Those could stop at 0.05 eV/Å, so either may be a shelf and no true minimum.", "top_above_the_reactants_eV": {"rev-vdW-DF2": 0.7, "r²SCAN+rVV10": 0.81, "optB88-vdW": 0.72, "RPBE": 0.67, "range": "0.14 eV, 19% of their mean size (0.11 eV without RPBE)"}, "top_above_the_free_molecule_eV": {"rev-vdW-DF2": -2.04, "r²SCAN+rVV10": -2.22, "optB88-vdW": -2.05, "RPBE": -1.08, "range": "1.14 eV, 62% of their mean size (0.18 eV without RPBE)", "signs": "agree"}, "reaction_energy_eV": {"rev-vdW-DF2": 0.78, "r²SCAN+rVV10": 0.89, "optB88-vdW": 0.81, "RPBE": 0.71, "range": "0.18 eV, 23% of their mean size (0.11 eV without RPBE)", "signs": "agree"}, "rates": {"about": "By transition-state theory, at kT/h over the highest in free energy of the top and the two sides, with no tunnelling, diffusion or count of equivalent paths. Where two fragments meet, a constant is per site, and is to be multiplied by both coverages. The adsorbate's atoms vibrate harmonically on a rigid slab, with imaginary modes and those under 50 cm⁻¹ raised to that, which understates the entropy of what is loosely bound.", "°C": [200, 300, 400], "forward": {"rev-vdW-DF2_zero_point_change_to_the_top_eV": -0.03, "rev-vdW-DF2_prefactor_over_the_top_at_300_°C_per_s": "1.0e+13", "log10_rate_constant_per_s": {"rev-vdW-DF2": [5.4, 6.9, 8.0], "r²SCAN+rVV10": [4.2, 6.0, 7.2], "optB88-vdW": [5.1, 6.7, 7.8], "RPBE": [6.2, 7.4, 8.3], "range": [2.0, 1.4, 1.1], "range_without_RPBE": [1.2, 0.9, 0.8]}}, "backward": {"rev-vdW-DF2_zero_point_change_to_the_top_eV": -0.01, "rev-vdW-DF2_prefactor_over_the_top_at_300_°C_per_s": "2.9e+12", "log10_rate_constant_per_s": {"rev-vdW-DF2": [13.0, 13.1, 13.1], "r²SCAN+rVV10": [13.0, 13.1, 13.1], "optB88-vdW": [13.0, 13.1, 13.1], "RPBE": [13.0, 12.9, 12.9], "range": [0.0, 0.2, 0.2], "range_without_RPBE": [0.0, 0.0, 0.0]}}, "from_the_gas": {"about": "Of an ideal gas that is trapped at every collision, and then either leaves or takes this step, on 15 sites a nm².", "collisions_per_site_and_s_at_10_Pa": [7700.0, 7000.0, 6500.0], "log10_chance_per_collision": {"rev-vdW-DF2": [0.0, 0.0, 0.0], "r²SCAN+rVV10": [0.0, 0.0, 0.0], "optB88-vdW": [0.0, 0.0, 0.0], "RPBE": [0.0, 0.0, 0.0], "range": [0.0, 0.0, 0.0], "range_without_RPBE": [0.0, 0.0, 0.0]}}}, "in_rev-vdW-DF2": {"apart": {"Al(N(CH3)2)F2*": "Al to 4 Al and 1 Ta; N to 1 Al; F to 1 Al", "Al(N(CH3)2)F*": "Al to 4 Al and 1 Ta; N to 1 Al", "F*": "F to 2 Al"}, "along_the_path": {"before": {"eV_against_the_top_on_the_structures_mesh": -0.69, "parting_Al1–F11_Å": 1.85, "bonded": "Al to 4 Al and 1 Ta; N to 1 Al; F to 1 Al"}, "top": {"eV_against_the_top_on_the_structures_mesh": 0.0, "parting_Al1–F11_Å": 2.61, "bonded": "Al to 4 Al and 1 Ta; N to 1 Al; F to 2 Al"}, "after": {"eV_against_the_top_on_the_structures_mesh": -0.05, "parting_Al1–F11_Å": 2.88, "bonded": "Al to 4 Al and 1 Ta; N to 1 Al; F to 2 Al"}}, "at_the_top": {"bonds_to_the_slab_Å": {"Al1–Ta(s)": [2.66], "Al1–Al(s)": [2.79, 2.83, 3.02, 3.13], "N6–Al(s)": [2.03], "F11–Al(s)": [1.82, 2.26]}, "own_bonds_Å": {"Al1–N6": 1.96, "C2–N6": 1.48, "N6–C7": 1.48, "Al1–F12": 1.68}, "bader_charge_e": "not given, as its basins were doubtful", "work_function_eV": {"clean": 4.01, "with_it": 4.0}, "d_band_centre_of_the_bonded_atoms_when_clean_eV": 0.47, "largest_move_of_a_slab_atom_Å": 0.18, "wavenumbers_cm-1": "113i 74 81 93 113 133 155 180 195 216 240 267 276 347 408 460 504 758 883 1020 1073 1091 1139 1207 1384 1412 1417 1433 1438 1454 2888 2901 2947 2964 2973 2982", "structure_Å": "Al1 0.00 0.00 1.41; C2 2.49 -0.76 2.72; H3 3.25 -1.55 2.89; H4 2.93 0.02 2.08; H5 2.23 -0.32 3.69; N6 1.28 -1.33 2.07; C7 0.69 -2.35 2.97; H8 1.40 -3.18 3.14; H9 -0.23 -2.77 2.52; H10 0.42 -1.90 3.94; F11 0.40 2.58 1.53; F12 -1.01 0.33 2.72; Ta(s) 0.08 0.20 -1.24; Al(s) 1.52 -1.98 0.17; Al(s) -1.27 2.37 0.02; Al(s) -1.31 -1.99 -0.10; Al(s) 1.51 2.40 0.09"}}, "notes": ["No barrier was sought between the gas and its adsorbed state.", "In rev-vdW-DF2, r²SCAN+rVV10, optB88-vdW, RPBE the top lies below the reactants or the products, so the barrier is only the rise to the higher of those."], "run_times": ["a search for a fragment's poses with the learned potential PET-MAD (96 atoms): 522 s on 16 vCPUs (AMD EPYC).", "a search for a step's saddles with the learned potential PET-MAD (96 atoms): 698 s on 16 vCPUs (AMD EPYC).", "rev-vdW-DF2 search for a saddle and its ends in our DFT code, with the learned potential PET-MAD choosing the steps (96 atoms): 1,585 s on 16 vCPUs (Intel Xeon).", "rev-vdW-DF2 relaxation of a slab in our DFT code (84 atoms): 35 s on 16 vCPUs (AMD EPYC).", "rev-vdW-DF2 single point on a slab in our DFT code, with a search for lower electronic states, 3 runs (84 to 96 atoms): 18 to 419 s each on 16 vCPUs (AMD EPYC, Intel Xeon).", "r²SCAN+rVV10 single point on a slab in our DFT code, with a search for lower electronic states, 2 runs (84 to 96 atoms): 126 to 154 s each on 16 vCPUs (AMD EPYC).", "optB88-vdW single point on a slab in our DFT code, with a search for lower electronic states, 2 runs (84 to 96 atoms): 29 to 45 s each on 16 vCPUs (AMD EPYC).", "RPBE single point on a slab in our DFT code, with a search for lower electronic states, 2 runs (84 to 96 atoms): 28 to 54 s each on 16 vCPUs (AMD EPYC).", "searches for saddles and their ends with a learned potential, and not DFT (96 atoms): 28 s on one shared H100.", "rev-vdW-DF2 force constants of an adsorbate by finite differences in our DFT code, 2 runs (96 atoms): 506 to 569 s each on 16 vCPUs (AMD EPYC)."]}